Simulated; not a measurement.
{"formula": "C12H18O4", "space_group": "P-1", "property": "relaxed structure and formation energy", "method": {"name": "r²SCAN+rVV10", "program": "dft", "known_error": "On molecular and organic crystals with hydrogen in our tests, none with a Hubbard U, it put 14 formation energies 0.1 eV per atom below their measured enthalpies, and made volumes 5% too small, on average. Its competing phases and elements may have used any of our builds. Put on one zero, their energies agreed within 0.13 meV per atom in nine of ten, but about one magnetic run in fifty ended in another state."}, "notes": ["The hull is built from a list of measured and predicted phases of these elements, in the same method. Most of those were relaxed by a learned potential and then loosely by DFT, which in a few left the potential's cell as it was.", "The formation energy leaves out zero-point energy, which matters with so much hydrogen.", "The cohesive energy is relative to free atoms, and not to free molecules.", "An organic compound can lie far above the hull and still keep, since its bonds change only over high barriers.", "The groups are judged by their atoms' distances, and leave out bonds to metals.", "A label such as C1 counts that element's sites, in the structure's order.", "The formation energy is relative to graphite, H₂ molecules and O₂ molecules.", "Our list of phases has no other structure of this formula, so none was compared.", "In a crystal of molecules, the gap in r²SCAN+rVV10 was typically 35 to 45% narrower than by G₀W₀ in our tests."], "values": {"formation_energy_eV_per_atom": -0.341, "energy_above_hull_meV_per_atom": 130, "cohesive_energy_eV_per_atom": 4.63, "band_gap_eV": 5.2, "gap_is_direct": false, "least_direct_gap_eV": 5.21, "density_g_per_cm3": 1.36, "volume_Å3_per_atom": 8.14, "magnetic_order": "none", "covalent_groups_of_non_metals_per_formula_unit": {"C12H18O4": 1}, "dimensions_of_bonding": 0, "is_polar": false, "nearest_neighbours_Å": {"H–O": 1.01, "C–H": 1.09, "C–O": 1.21}, "neighbours": {"C1, C4, C5, C6, C8 and C9": "1 H at 1.09 to 1.10 Å and 3 C at 1.50 to 1.57 Å", "C2 and C7": "3 H at 1.09 Å and 1 C at 1.52 Å", "C3": "2 H at 1.09 Å (110° apart) and 2 C at 1.54 Å (C–C–C 94°)", "C10 and C11": "2 O at 1.21 to 1.34 Å (123 to 124° apart) and 1 C at 1.50 Å", "C12": "3 H at 1.09 Å and 1 O at 1.44 Å", "H1, H2, H3, H4, H5, H6, H7, H8, H9, H10, H11, H12, H13, H14, H16, H17 and H18": "1 C at 1.09 to 1.10 Å", "H15": "1 O at 1.01 Å, facing 1 O at 1.61 Å (O–H···O 177°)", "O1": "1 H at 1.01 Å and 1 C at 1.32 Å", "O2 and O4": "1 C at 1.21 to 1.23 Å", "O3": "2 C at 1.34 and 1.44 Å (116° apart)"}, "lowest_mixture_of_other_formulas": [{"formula": "CH4", "space_group": "I-43m", "share_of_atoms": 0.368, "formation_energy_eV_per_atom": -0.258, "structure_is_from": "the Materials Project"}, {"formula": "H2O", "space_group": "R-3", "share_of_atoms": 0.353, "formation_energy_eV_per_atom": -1.067, "structure_is_from": "the Materials Project"}, {"formula": "C", "share_of_atoms": 0.279}], "energy_above_that_mixture_meV_per_atom": 130}, "structure": {"cell": {"a": 6.586, "b": 9.582, "c": 9.763, "alpha": 101.14, "beta": 98.82, "gamma": 109.59}, "sites": [["C", "2i", 0.0381, 0.3817, 0.1655], ["C", "2i", 0.0325, 0.078, 0.3511], ["C", "2i", 0.0141, 0.7513, 0.9678], ["C", "2i", 0.0791, 0.1585, 0.233], ["C", "2i", 0.1166, 0.877, 0.8944], ["C", "2i", 0.181, 0.3393, 0.2798], ["C", "2i", 0.1991, 0.4142, 0.4358], ["C", "2i", 0.1959, 0.65, 0.8028], ["C", "2i", 0.3017, 0.8269, 0.8478], ["C", "2i", 0.3246, 0.5802, 0.8888], ["C", "2i", 0.4041, 0.8964, 0.7378], ["C", "2i", 0.4338, 0.8678, 0.317], ["H", "2i", 0.0714, 0.8842, 0.5857], ["H", "2i", 0.0491, 0.0462, 0.6942], ["H", "2i", 0.0412, 0.3758, 0.4668], ["H", "2i", 0.1176, 0.4979, 0.1551], ["H", "2i", 0.1352, 0.2427, 0.0002], ["H", "2i", 0.13, 0.7499, 0.0596], ["H", "2i", 0.1983, 0.1201, 0.1861], ["H", "2i", 0.1883, 0.1009, 0.4256], ["H", "2i", 0.1811, 0.9953, 0.9599], ["H", "2i", 0.1838, 0.6018, 0.6898], ["H", "2i", 0.2595, 0.5392, 0.4563], ["H", "2i", 0.3493, 0.3772, 0.2624], ["H", "2i", 0.3165, 0.387, 0.5073], ["H", "2i", 0.2781, 0.8781, 0.3314], ["H", "2i", 0.383, 0.4011, 0.8932], ["H", "2i", 0.4354, 0.8631, 0.9445], ["H", "2i", 0.4077, 0.7489, 0.2697], ["H", "2i", 0.4476, 0.0882, 0.5796], ["O", "2i", 0.2866, 0.4357, 0.8283], ["O", "2i", 0.4203, 0.827, 0.6248], ["O", "2i", 0.4806, 0.0497, 0.7831], ["O", "2i", 0.4535, 0.6513, 1.0066]], "relaxed_in": "r²SCAN+rVV10", "before_relaxation": {"source": "a measured one from the Crystallography Open Database", "space_group": "P-1", "cell": {"a": 6.941, "b": 9.266, "c": 10.414, "alpha": 98.81, "beta": 101.15, "gamma": 109.23}, "sites": [["C", "2i", 0.0086, 0.3754, 0.1657], ["C", "2i", 0.0357, 0.067, 0.3478], ["C", "2i", 0.0475, 0.7609, 0.9558], ["C", "2i", 0.0642, 0.1498, 0.2338], ["C", "2i", 0.1311, 0.889, 0.8823], ["C", "2i", 0.1561, 0.3346, 0.2726], ["C", "2i", 0.1862, 0.4137, 0.4179], ["C", "2i", 0.2096, 0.6591, 0.8015], ["C", "2i", 0.3055, 0.8398, 0.8381], ["C", "2i", 0.3403, 0.5881, 0.8839], ["C", "2i", 0.3971, 0.9116, 0.7341], ["C", "2i", 0.4429, 0.8455, 0.3181], ["H", "2i", 0.0411, 0.8909, 0.5995], ["H", "2i", 0.0416, 0.0435, 0.6889], ["H", "2i", 0.0572, 0.3713, 0.4436], ["H", "2i", 0.0707, 0.4799, 0.149], ["H", "2i", 0.0751, 0.235, 0.0144], ["H", "2i", 0.1553, 0.761, 0.0307], ["H", "2i", 0.1657, 0.1183, 0.1944], ["H", "2i", 0.1717, 0.0832, 0.4038], ["H", "2i", 0.1832, 0.9962, 0.9381], ["H", "2i", 0.1899, 0.6188, 0.7053], ["H", "2i", 0.2232, 0.5248, 0.4266], ["H", "2i", 0.2956, 0.3688, 0.2545], ["H", "2i", 0.2973, 0.3951, 0.4751], ["H", "2i", 0.3069, 0.8505, 0.3178], ["H", "2i", 0.3545, 0.4039, 0.8925], ["H", "2i", 0.4226, 0.8705, 0.9189], ["H", "2i", 0.428, 0.7378, 0.2903], ["H", "2i", 0.4648, 0.11, 0.5927], ["O", "2i", 0.2794, 0.436, 0.8429], ["O", "2i", 0.4121, 0.8422, 0.6317], ["O", "2i", 0.4695, 0.0676, 0.773], ["O", "2i", 0.4894, 0.6629, 0.9796]]}}, "measured": ["Measured at an unlisted temperature: a = 6.941 Å, b = 9.266 Å, c = 10.414 Å, α = 98.81°, β = 101.15° and γ = 109.23° (Journal of Organic Chemistry, 2010; COD 4025462). The relaxed volume is 8.3% smaller. In the measured cell, the relaxed fractional coordinates put the farthest atom 0.46 Å from its measured place."], "notes_on_the_results": {"notes": ["DFT reaches this structure both by itself and after a learned potential has taken the relaxation's first steps. No distortion of lower symmetry was looked for, except any that an order of spins or orbitals brings, so the crystal may be unstable against one.", "Its volume ends 8% smaller and its cell's c ends 6% shorter than in the measured structure from which it began. The calculation leaves out thermal and zero-point expansion.", "The strongest bonds, judged by their lengths, form separate C₁₂H₁₈O₄ groups, and the shortest contact between those is H–O at 1.61 Å. Between atoms other than H it is O–O at 2.62 Å.", "No moments survive from a start with parallel spins.", "The band gap is indirect, from a point near k = (0.1, −0.15, 0.33) to a point near k = (0.18, 0, −0.29). At their nearest, the two edges' k-points lie 0.28 Å⁻¹ apart. The least direct gap lies at a point near k = (0.1, −0.05, 0.15). Here k is in the reciprocal axes of the conventional cell."]}, "run_times": {"relaxation_and_ground_state": ["The learned potential PET-MAD, first guess at the structure, which DFT may not use (68 atoms): 34 s on 4 vCPUs (Intel Xeon).", "r²SCAN+rVV10 single point, 2 runs (68 atoms, 18 k-points, spin-polarised): 20 s each on 16 vCPUs (Intel Xeon).", "r²SCAN+rVV10 relaxation, 5 runs (68 atoms): from 12 s (24 k-points, 2 steps) to 45 s (72 k-points, 2 steps) on 16 vCPUs, summing to 1.9 min.", "r²SCAN+rVV10 single point with band energies, 2 runs (68 atoms, 24 k-points): 28 s (bands at 45 k-points) and 50 s (bands at 86 k-points) on 16 vCPUs (Intel Xeon).", "Together these used 64 vCPU-minutes."]}}